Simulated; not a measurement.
{"material": "amorphous Ga₀.₉Hf₀.₁O₁.₅₅ on GaN", "family": "amorphous insulators on GaN and silicon carbide", "design": {"channel": "GaN", "host": "Ga", "guest": "Hf", "share": 0.1, "nitrogen": 0}, "what": "one cell of amorphous Ga₀.₉Hf₀.₁O₁.₅₅", "formula": "Ga42Hf5O73", "method": "Quenched from the melt with the learned potential PET-MAD, which also gave the vibrations, and relaxed with its cell in r²SCAN (our DFT code). The gap with vibrations is from one snapshot, so its difference from the gap at rest is noisy. A gap is at Γ. It passes over one filled level for every 20 anions, and up to as many empty ones that are spread over fewer than ten atoms. The optical permittivity is from r²SCAN in VASP.", "check_against_measurements": {"summary": "Barriers for holes were compared with 18 photoemission values from three groups, mostly of simple oxides on GaN. A change of insulator within one group's values was 0.63 eV off, against 1.03 eV for predicting no change, but among the metal oxides alone it was hardly better than predicting no change. Barriers for electrons failed the same check (1.6 eV off, no better than no change), and oxynitrides, the interface's own dipole and the other properties are unchecked.", "properties": {"barrier for holes": {"bar": "missed, with an error in a change of 0.63 eV, where 0.5 was allowed and predicting no change gives 1.03", "least_change_taken_as_resolved": "0.65 eV"}}, "failed": {"barrier for electrons": "an error in a change of 1.63 eV, against a bar of 0.50 and 1.60 for predicting no change"}}, "known_limit": "Against 12 measured cases on GaN and SiC, ten of this method's conduction edges were within about 0.8 eV, as often high as low. MgO's was about 3 eV too low, and that of an oxide of Al and Ti 1.5 eV too high. So a change in the barrier for electrons between insulators was no better than predicting none.", "caveats": ["By our own rule, a cell is partly crystallised if its cations' strongest Bragg peak is over half a perfect crystal's. Glassy ones have 0.15 to 0.4 of it, and some lie between.", "The hybrid's gaps of these glasses can miss those of real films by about 2 eV either way. Silica's is 9.9 eV against a measured 8.9 (Afanas'ev and Stesmans, 2000), and MgO's barriers on GaN are 2.3 eV for holes and 0.1 for electrons, against a measured 1.2 and 2.8 (Supardan and colleagues, 2019)."], "quench_ps": 14.7, "partly_crystallised": false, "density_g_cm3": 5.538, "optical_permittivity_zz": 3.53, "gap_ev": {"r2scan": 2.958, "hse06": 4.075, "dielectric_dependent_pbe0": 5.139, "dielectric_dependent_pbe0_with_vibrations": 4.824}, "cations": {"Ga": {"anions_around": 4.429, "median_bond_angstrom": 1.883}, "Hf": {"anions_around": 6.6, "median_bond_angstrom": 2.123}}, "largest_force_left_ev_angstrom": 0.029, "structure_from_learned_potential": {"lattice_angstrom": [[11.446, 0.0, 0.0], [0.0, 11.446, 0.0], [0.0, 0.0, 11.446]], "sites_fractional": [["O", 0.2701, 0.0691, 0.9922], ["Ga", 0.5085, 0.9018, 0.2743], ["O", 0.9814, 0.0647, 0.5404], ["O", 0.4171, 0.6147, 0.6123], ["Ga", 0.0029, 0.0897, 0.2502], ["O", 0.9449, 0.8979, 0.0387], ["Ga", 0.9499, 0.5819, 0.9753], ["O", 0.2942, 0.5147, 0.0549], ["O", 0.9427, 0.2623, 0.2086], ["Ga", 0.0778, 0.4805, 0.5294], ["O", 0.1993, 0.7337, 0.6704], ["O", 0.5019, 0.3126, 0.4614], ["O", 0.7677, 0.3722, 0.5438], ["Hf", 0.7828, 0.9416, 0.0857], ["O", 0.7883, 0.6116, 0.9488], ["O", 0.2427, 0.0963, 0.7703], ["O", 0.3228, 0.0592, 0.2606], ["O", 0.0256, 0.1036, 0.887], ["Ga", 0.4137, 0.399, 0.3585], ["Ga", 0.8008, 0.3569, 0.7044], ["O", 0.071, 0.2133, 0.6681], ["O", 0.9476, 0.5726, 0.5635], ["O", 0.6269, 0.415, 0.0193], ["O", 0.6812, 0.2489, 0.1516], ["O", 0.2928, 0.2969, 0.3683], ["Ga", 0.5452, 0.8614, 0.7501], ["Ga", 0.71, 0.7043, 0.27], ["O", 0.1594, 0.4833, 0.2722], ["Ga", 0.6384, 0.5758, 0.0178], ["Ga", 0.1486, 0.553, 0.1273], ["O", 0.9425, 0.4217, 0.747], ["Ga", 0.083, 0.9718, 0.9803], ["O", 0.4938, 0.5135, 0.8604], ["Ga", 0.8175, 0.8922, 0.6393], ["Ga", 0.1445, 0.3258, 0.3065], ["O", 0.7662, 0.0809, 0.9694], ["O", 0.417, 0.8585, 0.1456], ["Ga", 0.3711, 0.6058, 0.9362], ["O", 0.9437, 0.8277, 0.5405], ["Ga", 0.5043, 0.3499, 0.8625], ["O", 0.7937, 0.1976, 0.7337], ["O", 0.6895, 0.3949, 0.3366], ["O", 0.0354, 0.6669, 0.0809], ["Ga", 0.4554, 0.2282, 0.6096], ["O", 0.6039, 0.5743, 0.5159], ["Ga", 0.6241, 0.4057, 0.1864], ["O", 0.7353, 0.1584, 0.3917], ["Ga", 0.8686, 0.1022, 0.8461], ["O", 0.3805, 0.295, 0.9511], ["Ga", 0.7385, 0.7359, 0.8509], ["Ga", 0.3423, 0.3678, 0.0938], ["O", 0.0348, 0.9414, 0.3118], ["O", 0.4069, 0.8975, 0.6698], ["O", 0.0375, 0.3541, 0.4447], ["O", 0.4699, 0.1355, 0.7546], ["Ga", 0.259, 0.1964, 0.8976], ["Ga", 0.6469, 0.0349, 0.4677], ["O", 0.1713, 0.4394, 0.6562], ["O", 0.0133, 0.6348, 0.8356], ["O", 0.6237, 0.244, 0.8683], ["O", 0.0747, 0.1068, 0.1063], ["O", 0.737, 0.5087, 0.7284], ["Ga", 0.7326, 0.5042, 0.4504], ["Ga", 0.1642, 0.7298, 0.8319], ["O", 0.9083, 0.9809, 0.7415], ["O", 0.6115, 0.158, 0.5794], ["O", 0.6185, 0.9234, 0.1534], ["Ga", 0.6366, 0.1251, 0.7456], ["Hf", 0.5592, 0.545, 0.6919], ["O", 0.2779, 0.7435, 0.9588], ["Ga", 0.3751, 0.0094, 0.7892], ["Ga", 0.2768, 0.8029, 0.1063], ["Ga", 0.0478, 0.2048, 0.506], ["O", 0.6671, 0.575, 0.1791], ["O", 0.8006, 0.6326, 0.3867], ["O", 0.4992, 0.366, 0.6942], ["O", 0.6934, 0.8368, 0.963], ["O", 0.669, 0.9634, 0.7358], ["O", 0.8471, 0.0526, 0.212], ["O", 0.0269, 0.4549, 0.0463], ["Ga", 0.2374, 0.1092, 0.1423], ["Ga", 0.2871, 0.8325, 0.5775], ["O", 0.22, 0.6916, 0.2076], ["Ga", 0.0868, 0.349, 0.7553], ["Ga", 0.2422, 0.6309, 0.354], ["O", 0.8265, 0.7949, 0.2024], ["O", 0.1408, 0.3059, 0.8992], ["O", 0.2107, 0.2806, 0.1411], ["Hf", 0.0172, 0.2777, 0.0389], ["O", 0.1223, 0.8936, 0.8378], ["O", 0.3958, 0.5564, 0.3576], ["O", 0.5704, 0.7592, 0.3394], ["O", 0.7238, 0.9084, 0.5115], ["O", 0.1697, 0.9454, 0.5687], ["O", 0.3412, 0.7673, 0.4392], ["O", 0.4626, 0.3735, 0.2032], ["O", 0.3394, 0.1411, 0.5465], ["Ga", 0.9009, 0.5899, 0.7198], ["Ga", 0.5327, 0.8453, 0.0248], ["Ga", 0.3493, 0.1372, 0.3922], ["Ga", 0.6599, 0.2801, 0.4626], ["O", 0.5135, 0.6797, 0.0056], ["O", 0.2607, 0.582, 0.819], ["O", 0.5105, 0.0184, 0.3838], ["O", 0.1048, 0.1671, 0.3533], ["O", 0.1951, 0.58, 0.4954], ["O", 0.8285, 0.7429, 0.7216], ["O", 0.4706, 0.9161, 0.8879], ["Ga", 0.2634, 0.5817, 0.6559], ["Ga", 0.9333, 0.6944, 0.4559], ["O", 0.8702, 0.2857, 0.9573], ["O", 0.5975, 0.7113, 0.763], ["Ga", 0.7952, 0.2013, 0.2494], ["Ga", 0.04, 0.9336, 0.4687], ["Ga", 0.7183, 0.2493, 0.9954], ["Ga", 0.4764, 0.665, 0.449], ["Hf", 0.0811, 0.0306, 0.7109], ["Hf", 0.0118, 0.801, 0.1939], ["O", 0.0394, 0.7082, 0.342], ["O", 0.1503, 0.8967, 0.1128]]}, "structure_after_r2scan": {"lattice_angstrom": [[11.404, -0.0, -0.091], [-0.0, 11.355, 0.066], [-0.091, 0.066, 11.553]], "sites_fractional": [["O", 0.2594, 0.0616, 0.9967], ["Ga", 0.5047, 0.9053, 0.2684], ["O", 0.9768, 0.0651, 0.539], ["O", 0.4183, 0.621, 0.6155], ["Ga", 0.9983, 0.0912, 0.2512], ["O", 0.9417, 0.8979, 0.0377], ["Ga", 0.9541, 0.5847, 0.9764], ["O", 0.2945, 0.5099, 0.0534], ["O", 0.9386, 0.2639, 0.2077], ["Ga", 0.0784, 0.4806, 0.5332], ["O", 0.1997, 0.7347, 0.6709], ["O", 0.5076, 0.3128, 0.4571], ["O", 0.769, 0.3744, 0.5466], ["Hf", 0.7802, 0.945, 0.0824], ["O", 0.7931, 0.6174, 0.952], ["O", 0.2428, 0.0965, 0.7721], ["O", 0.315, 0.0459, 0.2652], ["O", 0.027, 0.1003, 0.8856], ["Ga", 0.4164, 0.3977, 0.3537], ["Ga", 0.8011, 0.358, 0.7071], ["O", 0.0703, 0.2121, 0.6681], ["O", 0.9484, 0.5736, 0.5659], ["O", 0.6453, 0.4221, 0.026], ["O", 0.676, 0.2464, 0.1492], ["O", 0.3007, 0.288, 0.3631], ["Ga", 0.5452, 0.861, 0.7511], ["Ga", 0.7066, 0.7109, 0.273], ["O", 0.165, 0.4794, 0.2732], ["Ga", 0.6453, 0.5832, 0.0226], ["Ga", 0.153, 0.5519, 0.1295], ["O", 0.9443, 0.4218, 0.7478], ["Ga", 0.083, 0.9689, 0.9799], ["O", 0.4908, 0.5049, 0.8594], ["Ga", 0.8178, 0.8926, 0.638], ["Ga", 0.1495, 0.3221, 0.3095], ["O", 0.7624, 0.0831, 0.9661], ["O", 0.4148, 0.8596, 0.1402], ["Ga", 0.3722, 0.6016, 0.9367], ["O", 0.9432, 0.8286, 0.5396], ["Ga", 0.4909, 0.34, 0.8484], ["O", 0.7957, 0.1976, 0.7333], ["O", 0.6951, 0.3971, 0.3366], ["O", 0.0376, 0.6683, 0.0842], ["Ga", 0.458, 0.2295, 0.601], ["O", 0.6031, 0.5745, 0.519], ["Ga", 0.6275, 0.4084, 0.1876], ["O", 0.7379, 0.1578, 0.3911], ["Ga", 0.869, 0.1031, 0.8488], ["O", 0.38, 0.2853, 0.9518], ["Ga", 0.7416, 0.7397, 0.8511], ["Ga", 0.3433, 0.3615, 0.0917], ["O", 0.0312, 0.9412, 0.3127], ["O", 0.4089, 0.899, 0.6653], ["O", 0.0436, 0.3552, 0.446], ["O", 0.4729, 0.142, 0.7521], ["Ga", 0.2529, 0.1898, 0.9023], ["Ga", 0.6476, 0.0364, 0.4668], ["O", 0.1735, 0.4377, 0.6589], ["O", 0.0146, 0.6358, 0.8366], ["O", 0.6271, 0.2557, 0.8619], ["O", 0.0683, 0.1063, 0.109], ["O", 0.7381, 0.51, 0.7299], ["Ga", 0.7318, 0.507, 0.4529], ["Ga", 0.1653, 0.7283, 0.8313], ["O", 0.9067, 0.9823, 0.7409], ["O", 0.6148, 0.1578, 0.5781], ["O", 0.6168, 0.923, 0.1509], ["Ga", 0.6398, 0.1273, 0.7452], ["Hf", 0.5592, 0.5458, 0.6949], ["O", 0.2748, 0.7391, 0.9614], ["Ga", 0.3781, 0.0132, 0.7783], ["Ga", 0.2739, 0.8, 0.1059], ["Ga", 0.0453, 0.2051, 0.5068], ["O", 0.6631, 0.5828, 0.1832], ["O", 0.7974, 0.638, 0.3903], ["O", 0.4907, 0.3682, 0.6858], ["O", 0.6907, 0.8375, 0.9617], ["O", 0.6685, 0.9642, 0.7354], ["O", 0.8426, 0.052, 0.2112], ["O", 0.0301, 0.4556, 0.0487], ["Ga", 0.2312, 0.0998, 0.146], ["Ga", 0.2863, 0.8325, 0.5766], ["O", 0.2252, 0.6876, 0.2095], ["Ga", 0.0877, 0.3467, 0.7567], ["Ga", 0.2426, 0.6289, 0.3565], ["O", 0.8248, 0.7969, 0.2032], ["O", 0.1388, 0.3041, 0.9016], ["O", 0.2123, 0.2749, 0.1418], ["Hf", 0.0171, 0.2789, 0.0421], ["O", 0.1208, 0.8914, 0.8383], ["O", 0.3962, 0.5553, 0.3634], ["O", 0.5668, 0.7646, 0.3409], ["O", 0.72, 0.9067, 0.5128], ["O", 0.1682, 0.9469, 0.5707], ["O", 0.339, 0.7685, 0.44], ["O", 0.4651, 0.3764, 0.2003], ["O", 0.3457, 0.1344, 0.5428], ["Ga", 0.9017, 0.5905, 0.7206], ["Ga", 0.5294, 0.8462, 0.0214], ["Ga", 0.3595, 0.1273, 0.3898], ["Ga", 0.666, 0.2807, 0.4622], ["O", 0.5135, 0.6788, 0.0016], ["O", 0.2627, 0.5815, 0.8182], ["O", 0.5118, 0.0249, 0.3767], ["O", 0.1008, 0.1665, 0.3554], ["O", 0.1948, 0.5812, 0.4977], ["O", 0.8291, 0.7444, 0.7223], ["O", 0.468, 0.9177, 0.8834], ["Ga", 0.2652, 0.5822, 0.6571], ["Ga", 0.9344, 0.6949, 0.456], ["O", 0.8713, 0.2851, 0.9563], ["O", 0.5986, 0.7104, 0.7661], ["Ga", 0.7913, 0.2016, 0.2475], ["Ga", 0.0389, 0.936, 0.4684], ["Ga", 0.7165, 0.2625, 0.9943], ["Ga", 0.4763, 0.6675, 0.4516], ["Hf", 0.0791, 0.0282, 0.7115], ["Hf", 0.0081, 0.801, 0.1957], ["O", 0.039, 0.7049, 0.3418], ["O", 0.1481, 0.8958, 0.1163]]}, "run_times": ["r²SCAN and HSE06 on the channel's crystal in our DFT code (4 atoms): 11 s on 16 vCPUs (Intel Xeon).", "melt, quench and vibrations of the glass with PET-MAD, 6 runs (120 atoms): 2,593 to 2,874 s each on 4 vCPUs (AMD EPYC).", "r²SCAN relaxation of the glass in our DFT code, 6 runs (120 atoms): 208 to 909 s each on 16 vCPUs (AMD EPYC, Intel Xeon).", "levels of the glass in our DFT code, once with HSE06 and twice with dielectric-dependent PBE0, 6 runs (120 atoms): 415 to 1,217 s each on 16 vCPUs (AMD EPYC, Intel Xeon).", "melt and quench of the insulator on the channel with PET-MAD, 10 runs (302 atoms): 1,265 to 1,930 s each on 16 vCPUs (AMD EPYC).", "r²SCAN relaxation of the stack in our DFT code, 10 runs (392 atoms): 365 to 1,472 s each on 16 vCPUs (AMD EPYC, Intel Xeon)."]}